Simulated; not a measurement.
{"material": "amorphous Sb₃₆Se₃₃Te₃₁", "nominal_atomic_percent": {"Sb": 36.0, "Se": 33.0, "Te": 31.0}, "how_its_cells_were_made": "A learned potential (a NEP) cooled 6 melts of about 100 atoms (starting temperature 1200 K) at 0.7 to 2.1 K/ps, under 0.3 GPa, and another, PET-MAD, annealed them. VASP, in r²SCAN+rVV10 without spin, then relaxed each glass's atoms and volume at 0 K. The melts were cooled under a load, which was chosen to bring six trial glasses near their measured densities. So fast a quench leaves more disorder than a real glass has, and the composition may really crystallise or unmix.", "cell": "Number 3 of 6. One cell's values scatter about the glass's.", "atoms_in_the_cell": {"Sb": 36, "Se": 33, "Te": 31}, "structure": {"method": "A learned potential's quench, last relaxed in r²SCAN+rVV10 by our DFT code.", "cubic_cell_side_angstrom": 14.877, "positions_angstrom": {"Sb": [[8.75, 12.69, 7.55], [7.77, 10.54, 1.03], [11.67, 10.24, 5.99], [11.88, 14.37, 4.57], [1.56, 10.24, 6.96], [4.55, 8.0, 7.22], [11.65, 9.1, 10.61], [4.8, 1.03, 4.56], [8.69, 1.6, 5.89], [0.7, 7.98, 12.92], [14.86, 12.27, 2.96], [8.22, 11.15, 11.85], [7.44, 6.58, 1.16], [0.02, 6.17, 4.3], [0.35, 1.24, 13.2], [4.07, 10.19, 13.99], [3.4, 1.77, 0.56], [5.41, 3.48, 7.43], [12.95, 5.16, 11.24], [6.64, 3.97, 12.64], [4.92, 12.01, 5.57], [4.99, 12.82, 11.34], [0.82, 6.56, 8.06], [3.45, 5.94, 0.42], [8.06, 0.64, 14.25], [8.1, 9.32, 5.01], [12.31, 2.62, 7.03], [1.11, 13.35, 10.46], [1.06, 2.27, 9.25], [10.8, 3.52, 13.5], [9.18, 6.67, 12.15], [14.35, 4.66, 14.65], [11.9, 3.95, 2.83], [12.11, 12.83, 10.13], [7.87, 13.56, 3.18], [1.67, 14.33, 6.13]], "Se": [[2.82, 12.08, 12.62], [3.06, 5.88, 6.78], [8.27, 13.23, 10.23], [14.37, 3.47, 2.07], [9.85, 11.71, 4.89], [7.36, 7.74, 13.67], [6.62, 14.17, 5.99], [10.74, 0.39, 7.3], [2.06, 3.72, 14.22], [3.51, 1.69, 7.01], [13.01, 13.88, 2.21], [5.53, 4.32, 0.2], [10.1, 8.19, 6.27], [11.4, 7.84, 12.92], [1.52, 14.86, 0.33], [14.82, 0.0, 8.53], [6.22, 1.41, 12.58], [12.31, 6.14, 4.19], [14.59, 8.09, 6.15], [6.48, 3.19, 4.98], [3.1, 13.56, 4.01], [0.44, 6.95, 0.47], [5.76, 10.35, 11.09], [13.41, 1.64, 4.85], [10.78, 11.12, 8.45], [3.4, 9.43, 5.21], [14.19, 13.84, 12.31], [8.59, 3.34, 14.8], [2.3, 8.82, 9.02], [6.25, 11.31, 3.03], [11.34, 11.4, 12.13], [2.06, 9.98, 0.81], [9.3, 12.63, 1.16]], "Te": [[2.64, 1.21, 11.34], [5.97, 6.54, 9.87], [13.43, 9.76, 3.14], [6.57, 12.94, 13.67], [0.12, 11.39, 14.66], [11.48, 5.61, 0.52], [3.7, 5.2, 3.18], [8.81, 3.42, 9.97], [0.24, 4.14, 6.26], [9.83, 0.97, 3.16], [7.31, 1.57, 8.63], [13.36, 2.44, 10.55], [3.2, 12.6, 7.91], [6.13, 0.55, 1.91], [9.44, 8.56, 2.21], [6.85, 10.51, 7.49], [0.88, 5.6, 11.4], [12.3, 6.41, 8.9], [12.74, 9.96, 0.47], [3.47, 7.87, 12.49], [11.98, 1.17, 14.55], [2.61, 2.61, 3.21], [8.87, 8.59, 10.1], [6.64, 6.77, 5.46], [5.14, 8.03, 1.9], [10.05, 4.11, 5.92], [14.35, 11.1, 9.69], [4.48, 4.29, 10.61], [14.27, 12.54, 5.78], [7.89, 5.48, 7.96], [10.37, 0.41, 12.4]]}}, "density": {"method": "The volume that VASP's r²SCAN+rVV10 gave after the learned potential's quench.", "known_error": "It was about 4% under the measured density in 32 chalcogenide glasses and films.", "g_per_cm3": 5.52}, "thermal_conductivity": {"method": "Calculated by the harmonic theory of Allen and Feldman, in r²SCAN+rVV10 without spin, by our plane-wave PAW DFT code. That relaxed the cell's atoms again at its volume, to 0.003 eV/Å, and found its force constants by perturbation theory, at 300 eV and Γ. They were interpolated to 4×4×4 wavevectors. The long-ranged forces of the Born charges are left out in this cell, where the filled and empty levels at that k-point, which may be a defect's, lie within 0.5 eV, and the levels there are smeared by 0.05 eV. A mode's diffusivity sums its couplings to the others by the heat flux, and we gave that sum's delta function a Gaussian's standard deviation of 0.3 meV, which is four spacings of the lower half of the modes. The modes have Bose–Einstein statistics, and the structure is frozen at every temperature. Anharmonicity, the long free paths of sound waves, any electrons' heat and a film's interfaces are left out.", "known_error": "It usually reads low, and it failed its check on changes. For about 35 chalcogenide glasses and films at room temperature, it gave a median of about 0.75 of the measured value, and 0.6 to 1.15 for eight in ten. Most bulk selenides read about 0.7, as did Ge₂Sb₂Te₅, the best-measured film, while one laboratory's films and two Te-rich glasses mostly read high. It followed the changes among bulk Ge–Ga–Se glasses, but among like tellurides it did worse than assuming none. Other temperatures are unchecked, and many such glasses soften or crystallise below 600 K.", "at_300_k_w_per_m_k": 0.162, "along_x_y_and_z_at_300_k_w_per_m_k": [0.174, 0.167, 0.147], "by_temperature_w_per_m_k": {"100 K": 0.149, "150 K": 0.157, "200 K": 0.16, "250 K": 0.162, "300 K": 0.162, "400 K": 0.163, "500 K": 0.164, "600 K": 0.164}}, "notes_on_the_results": {"remarks": ["2 of the 6 melts showed Bragg peaks at first, and ended amorphous only when cooled again, faster."]}, "run_times": ["r²SCAN+rVV10 relaxation, perturbation theory and Allen–Feldman sums in our DFT code (100 atoms): 2,973 s on 16 vCPUs (AMD EPYC)."]}